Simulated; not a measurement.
{"formula": "C14H14CdN4S2", "space_group": "P2_1/c", "property": "band gap", "method": {"name": "HSE06, without phonons or spin–orbit coupling, but for the values that name the coupling", "program": "dft", "known_error": "In our tests on crystals other than halides to which it gave 4 to 6 eV, HSE06 missed 14 measured band gaps by 0.4 eV on average, nearly always too narrow, and 28 edges of absorption by as much, either way."}, "structure": {"cell": {"a": 10.998, "b": 5.756, "c": 12.876, "beta": 101.73}, "sites": [["Cd", "2a", 0, 0, 0], ["C", "4e", 0.0886, -0.0054, 0.4031], ["C", "4e", 0.2656, 0.239, 0.7148], ["C", "4e", 0.2717, 0.0914, 0.1386], ["C", "4e", 0.347, 0.0518, 0.7261], ["C", "4e", 0.3583, 0.1115, 0.0737], ["C", "4e", 0.434, 0.0307, 0.6617], ["C", "4e", 0.4389, 0.2004, 0.5856], ["N", "4e", 0.0862, 0.1782, 0.4417], ["N", "4e", 0.1849, 0.5933, 0.6226], ["H", "4e", 0.156, 0.6376, 0.6905], ["H", "4e", 0.1977, 0.2541, 0.765], ["H", "4e", 0.2196, 0.7381, 0.5941], ["H", "4e", 0.3428, 0.5784, 0.2862], ["H", "4e", 0.3606, -0.0188, 0.0132], ["H", "4e", 0.4978, 0.6148, 0.172], ["H", "4e", 0.5063, 0.1866, 0.5351], ["S", "4e", 0.0949, 0.7378, 0.3501]], "relaxed_in": "r²SCAN+rVV10", "starting_structure": "a measured one from the Crystallography Open Database"}, "values": {"band_gap_eV": 4.67, "gap_type": "direct", "valence_top_at": "Γ", "conduction_bottom_at": "Γ", "least_direct_gap_eV": 4.67, "band_gap_with_spin_orbit_eV": 4.67}, "ground_state": {"method": "r²SCAN+rVV10", "program": "dft", "energy_above_hull_meV_per_atom": 196, "band_gap_eV": 3.89, "magnetic_order": "none"}, "notes_on_the_results": {"notes": ["Spin–orbit coupling doesn't change the gap in r²SCAN on this structure, and so is taken not to change HSE06's.", "The remaining notes are on the crystal's structure and ground state.", "Its volume ends 5% smaller than in the measured structure from which it began. The calculation leaves out thermal and zero-point expansion."]}, "run_times": {"this_property": ["HSE06 single point with band energies (70 atoms, 8 k-points, bands at 6 k-points): 33 s on 32 vCPUs (AMD EPYC).", "r²SCAN single point, 2 runs (70 atoms): 9 s (16 k-points) and 20 s (60 k-points) on 16 vCPUs (AMD EPYC).", "r²SCAN single point with band energies, 2 runs (70 atoms, 16 k-points): 22 s (bands at 31 k-points) and 27 s (bands at 46 k-points) on 16 vCPUs (AMD EPYC).", "r²SCAN+SOC single point with band energies (70 atoms, 16 k-points, with a search for the band edges over many further k-points): 34 s on 16 vCPUs (AMD EPYC).", "Together these used 47 vCPU-minutes.", "Of these, the runs added for a study of the band edges with spin–orbit coupling (methods run: r²SCAN, r²SCAN+SOC) used 30 vCPU-minutes.", "A calculation may also rest on runs that weren't added for it."]}}